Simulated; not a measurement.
{"formula": "BaGa2SnS6", "space_group": "C2/c", "property": "Bader charges", "method": {"name": "r²SCAN+rVV10, with Bader's analysis of the density", "program": "our DFT code", "known_error": "In our tests on over 100 crystals, our DFT code's and VASP's mean charges of an element differed by 0.01 e in the median, and by about 0.3 e at most, in perchlorates, where our DFT code's match a calculation with all the electrons."}, "notes": ["Sites are numbered by element in the order of the structure's list, and are given only where an element's atoms differ by 0.05 e or more.", "A Bader charge is not an oxidation state: in a salt it's usually smaller, and in an alloy it also counts how the atoms share the space.", "Our own script averages the atoms' charges, and gives any maximum of the density on a bond between two like atoms of a non-metal or metalloid to those atoms.", "The values leave out spin–orbit coupling."], "caution": "The crystal's structure or ground state is in some doubt; see the notes after the results.", "structure": {"cell": {"a": 12.714, "b": 11.274, "c": 6.95, "beta": 107.73}, "sites": [["Ba", "4e", 0, 0.1775, 0.25], ["Ga", "8f", 0.2091, 0.0909, 0.7772], ["Sn", "4e", 0, 0.6055, 0.25], ["S", "8f", 0.1026, 0.4168, 0.1331], ["S", "8f", 0.1329, 0.0349, 0.0127], ["S", "8f", 0.1504, 0.2784, 0.6696]], "relaxed_in": "r²SCAN+rVV10", "starting_structure": "a calculated one from the Alexandria database"}, "values": {"mean_charges_e": {"Ba": 1.51, "Ga": 1.34, "Sn": 1.67, "S": -0.98}, "charges_of_unlike_sites_e": {"S1": -0.93, "S2": -1.04, "S3": -0.96}, "mean_basin_volumes_Å3": {"Ba": 25.1, "Ga": 12.4, "Sn": 16.2, "S": 28.5}}, "ground_state": {"method": "r²SCAN+rVV10", "program": "our DFT code", "energy_above_hull_meV_per_atom": 81, "magnetic_order": "none"}, "notes_on_the_results": {"notes": ["The remaining notes are on the crystal's structure and ground state.", "The crystal's relaxation moved far from the starting structure.", "At its size, the gap in r²SCAN+rVV10 is typically 20 to 40% too narrow, by our tests, and can be under half the real one."]}, "run_times": {"this_property": ["Our DFT code, r²SCAN+rVV10 single point with Bader charges (20 atoms, 90 k-points): 18 s on 16 vCPUs (AMD EPYC)."]}}